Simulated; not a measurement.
{"material": "amorphous Ge₃₁As₁₉Se₅₀", "family": "infrared chalcogenide glasses", "design": {"base": "Se", "second": "As", "second_percent": 19, "third": "Ge", "third_percent": 31, "fourth": null, "fourth_percent": 0}, "nominal_atomic_percent": {"As": 19.0, "Ge": 31.0, "Se": 50.0}, "method": "One cell of this glass, which learned potentials quenched from the melt and DFT then relaxed. One cell's values scatter about the glass's. The melts were cooled under a load, which was chosen to bring six trial glasses near their measured densities. So fast a quench leaves more disorder than a real glass has, and the composition may really crystallise or unmix. VASP then calculated the cells in r²SCAN+rVV10 at one k-point, without spin. A cell counts as relaxed if no force is over 0.15 eV/Å. A learned potential proposes how the ions follow a strain or a field, and directions in which it slides are pinned. That can leave one cell's modulus a fifth too high. The moduli are Voigt's averages, an upper bound. Neighbours are counted within 0.4 Å of the sum of their covalent radii but not across four-membered rings, and their means are over the atoms. The mean bond length averages each kind of bond's median. The formation energy is from the elements' crystals and molecules, whose runs had their own cutoff and k-meshes, with no correction. The electrons' responses are plain r²SCAN's. The spectrum is of independent electrons on a finer mesh, with the empty bands raised by HSE06's shift. Tauc's line is fitted where α is 100,000 to 400,000 per cm. The index is at 1550 nm, from that spectrum alone. The index leaves out the defects' absorption, below the Tauc gap or under 0.25 eV in r²SCAN. A nearly gapless cell's index can be a fifth from the others'.", "check_against_measurements": {"summary": "Against measurements on chalcogenide films and glasses, this method's mean error, and its root-mean-square error in a change, were: density 3% low and 4% (32 cases, and 1 with no value); Young's modulus 14% low and 20% (32 cases); index 7% high and 11% (18 cases); dielectric constant κ 4% high and 24% (8 cases, and 2 with no value); Tauc gap 22% low and 29% (27 cases). Over amorphous materials of all sorts, they were 1% high and 2% for 50 bond lengths, and 1% high and 13% for 53 coordination numbers. Between like materials the Tauc gap did no better than predicting no change. There were too few cases to judge dielectric constant κ. No formation energy or thermal conductivity was compared.", "properties": {"density": {"bar": "met", "least_change_taken_as_resolved": "10%"}, "Young's modulus": {"bar": "missed, with an error in a change of 20%, against a bar of 13% and 44% for predicting no change", "least_change_taken_as_resolved": "22%"}, "refractive index": {"bar": "missed, with an error in a change of 11%, against a bar of 3.5% and 22% for predicting no change", "least_change_taken_as_resolved": "13%"}, "mean bond length": {"bar": "missed, with an error in a change of 2.7% among films, against a bar of 2% and 22% for predicting no change", "least_change_taken_as_resolved": "4%"}, "mean coordination number": {"bar": "missed, with an error in a change of 13% (15% among films), against a bar of 10% and 69% for predicting no change", "least_change_taken_as_resolved": "17%"}}, "failed": {"Tauc gap, between like materials": "an error in a change of 29%, against a bar of 9% and 24% for predicting no change"}}, "atoms_in_the_cell": {"As": 18, "Ge": 30, "Se": 48}, "density_g_per_cm3": 4.486, "youngs_modulus_gpa": 22.742, "mean_coordination": 2.792, "mean_bond_length_angstrom": 2.428, "formation_energy_ev_per_atom": -0.113, "bulk_modulus_gpa": 17.173, "shear_modulus_gpa": 8.888, "failures": [], "structure_from_the_learned_potential": {"cubic_cell_side_angstrom": 13.866, "positions_angstrom": {"As": [[9.623, 1.241, 5.895], [3.284, 8.094, 2.18], [1.973, 8.481, 6.058], [7.919, 7.013, 9.729], [6.572, 10.254, 11.624], [9.824, 11.653, 6.564], [8.411, 13.075, 5.108], [4.332, 10.456, 10.61], [2.312, 12.878, 9.163], [13.814, 10.109, 10.149], [7.507, 1.77, 8.171], [7.957, 10.023, 6.763], [1.128, 7.951, 10.607], [6.759, 5.53, 8.103], [6.488, 7.741, 11.604], [3.186, 12.545, 11.477], [3.079, 8.854, 12.01], [13.783, 7.521, 12.721]], "Ge": [[1.864, 3.915, 9.243], [4.38, 11.149, 7.001], [0.218, 11.22, 4.935], [6.909, 13.563, 6.976], [6.18, 10.571, 0.176], [0.319, 2.977, 4.959], [13.503, 3.994, 11.366], [8.029, 1.838, 12.202], [0.46, 0.445, 9.984], [1.414, 10.844, 11.935], [1.671, 5.339, 2.845], [11.452, 0.961, 10.903], [2.768, 9.814, 0.497], [6.973, 6.734, 1.037], [4.131, 4.82, 2.387], [4.014, 2.305, 2.467], [10.659, 10.481, 4.556], [9.651, 5.126, 10.574], [6.938, 0.38, 0.785], [10.03, 6.881, 3.19], [3.984, 4.317, 5.747], [3.691, 0.84, 8.216], [11.704, 9.631, 11.365], [9.771, 9.364, 0.84], [4.377, 5.975, 7.643], [3.196, 9.621, 4.15], [9.983, 6.008, 6.779], [11.904, 13.792, 3.448], [9.141, 8.848, 8.588], [0.953, 1.75, 1.956]], "Se": [[0.603, 10.732, 0.296], [3.768, 8.353, 7.661], [12.721, 9.374, 4.374], [9.241, 0.157, 10.939], [11.516, 2.994, 12.178], [6.166, 8.827, 1.886], [5.303, 10.435, 4.826], [4.978, 6.018, 4.194], [0.644, 5.251, 13.077], [7.847, 12.049, 0.988], [11.256, 10.792, 13.349], [10.129, 4.182, 8.244], [12.436, 1.196, 8.742], [8.782, 1.881, 0.591], [9.798, 10.441, 10.191], [8.213, 5.461, 2.584], [1.519, 2.387, 11.155], [11.107, 7.919, 7.681], [1.957, 2.362, 7.445], [2.199, 1.455, 4.01], [5.372, 2.188, 9.222], [5.769, 0.761, 2.842], [10.67, 1.918, 3.807], [3.638, 5.295, 9.869], [1.972, 11.585, 3.439], [0.884, 7.485, 2.363], [5.896, 0.775, 12.555], [4.161, 11.728, 0.637], [1.567, 5.117, 5.266], [13.58, 4.93, 9.185], [8.986, 8.847, 4.107], [11.322, 7.478, 1.345], [7.538, 3.864, 11.147], [10.567, 12.004, 2.693], [13.047, 13.305, 5.477], [5.198, 5.275, 0.304], [6.715, 11.487, 8.299], [2.763, 1.848, 0.452], [7.589, 2.588, 5.869], [1.18, 10.56, 6.983], [8.398, 7.317, 13.067], [11.211, 5.54, 4.769], [13.178, 0.163, 1.442], [7.728, 6.57, 6.196], [13.649, 3.817, 2.451], [13.136, 13.375, 11.834], [4.588, 13.797, 6.179], [11.67, 7.255, 11.595]]}}, "structure_relaxed_by_dft": {"cubic_cell_side_angstrom": 13.94, "positions_angstrom": {"As": [[9.599, 1.149, 5.929], [3.418, 8.265, 2.233], [2.128, 8.439, 6.045], [7.915, 7.033, 9.769], [6.482, 10.302, 11.673], [9.826, 11.586, 6.635], [8.4, 13.026, 5.147], [4.2, 10.345, 10.732], [2.27, 12.943, 9.249], [13.742, 10.225, 10.128], [7.558, 1.666, 8.228], [7.921, 9.976, 6.822], [0.806, 8.088, 9.772], [6.821, 5.505, 8.148], [6.512, 7.801, 11.687], [3.152, 12.465, 11.539], [2.899, 8.836, 12.203], [0.133, 7.712, 12.069]], "Ge": [[1.952, 3.893, 9.364], [4.366, 11.208, 6.984], [0.162, 11.165, 5.118], [6.887, 13.538, 7.03], [6.277, 10.733, 0.175], [13.761, 3.347, 4.987], [13.623, 4.054, 11.425], [8.163, 1.935, 12.235], [0.536, 0.478, 10.149], [1.287, 10.733, 12.089], [1.885, 5.281, 2.808], [11.567, 1.031, 10.987], [2.95, 9.961, 0.514], [7.03, 6.943, 1.006], [4.392, 4.643, 2.274], [4.102, 2.202, 2.99], [10.694, 10.447, 4.607], [9.764, 5.22, 10.509], [7.104, 0.451, 0.746], [10.06, 6.93, 3.129], [4.061, 4.225, 5.689], [3.714, 0.832, 8.298], [11.683, 9.651, 11.404], [9.998, 9.576, 0.928], [4.42, 5.934, 7.63], [3.237, 9.766, 4.191], [10.013, 6.033, 6.728], [11.918, 13.705, 3.546], [9.16, 8.851, 8.631], [0.873, 1.7, 2.288]], "Se": [[0.807, 10.947, 0.516], [4.055, 8.355, 7.502], [12.781, 9.398, 4.243], [9.352, 0.25, 10.927], [11.603, 3.105, 12.223], [6.338, 9.048, 1.929], [5.358, 10.638, 4.814], [5.004, 5.956, 4.169], [0.653, 5.509, 12.965], [8.094, 12.236, 0.468], [11.407, 10.903, 13.371], [10.168, 4.189, 8.157], [12.619, 1.194, 8.848], [9.031, 1.88, 0.498], [9.732, 10.443, 10.263], [8.225, 5.551, 2.501], [1.592, 2.428, 11.327], [11.126, 7.927, 7.688], [2.072, 2.437, 7.511], [1.36, 1.398, 4.545], [5.472, 2.144, 9.286], [6.103, 0.791, 2.835], [10.703, 1.798, 3.883], [3.667, 5.376, 9.912], [1.979, 11.777, 3.764], [1.083, 7.486, 2.3], [6.005, 0.977, 12.635], [4.339, 11.906, 0.78], [1.707, 5.129, 5.266], [13.701, 4.822, 9.19], [9.002, 8.837, 4.133], [11.366, 7.514, 1.281], [7.687, 3.977, 11.231], [10.439, 12.003, 2.775], [12.796, 13.083, 5.694], [5.203, 5.678, 0.193], [6.639, 11.472, 8.341], [2.791, 1.634, 0.947], [7.577, 2.514, 5.908], [1.029, 10.306, 7.148], [8.47, 7.574, 13.123], [11.209, 5.538, 4.707], [13.163, 0.143, 1.577], [7.725, 6.593, 6.234], [13.73, 3.906, 2.421], [13.232, 13.554, 11.994], [4.596, 13.865, 6.243], [11.648, 7.313, 11.738]]}}, "run_times": ["melt and quench on a learned NEP in LAMMPS, and an anneal on PET-MAD-S 1.6, 6 runs (96 to 104 atoms): 944 to 1,083 s each on 4 vCPUs (AMD EPYC).", "r²SCAN+rVV10 relaxation in VASP, 6 runs (96 to 104 atoms): 519 to 1,645 s each on 16 vCPUs (AMD EPYC, Intel Xeon).", "r²SCAN response to a field in VASP, 4 runs (96 to 104 atoms): 1,983 to 3,139 s each on 16 vCPUs (AMD EPYC).", "r²SCAN+rVV10 force constants in VASP, 4 runs (96 to 104 atoms): 360 to 1,932 s each on 16 vCPUs (AMD EPYC, Intel Xeon).", "r²SCAN+rVV10 elastic constants in VASP, 6 runs (96 to 104 atoms): 647 to 1,002 s each on 16 vCPUs (AMD EPYC, Intel Xeon).", "HSE06 levels in VASP, 4 runs (96 to 104 atoms): 138 to 242 s each on 16 vCPUs (AMD EPYC, Intel Xeon).", "r²SCAN optical spectrum in VASP, 4 runs (96 to 104 atoms): 487 to 743 s each on 16 vCPUs (AMD EPYC, Intel Xeon)."]}